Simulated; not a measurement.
{"formula": "MgF2", "space_group": "P4_2/mnm", "property": "a dopant's or impurity's charge states, levels and formation energy", "of": {"defect": "As on Mg's site"}, "series": ["Guests on Mg's site in MgF2 (P4_2/mnm)", "As on Mg's site in different crystals"], "results": {"r²SCAN": {"method": {"name": "r²SCAN supercell at one k-point, searched from several starting structures in PBEsol, corrected for its size, and set against HSE06's band edges, with the energies of the states that are stable or nearly so from a larger supercell of 192 atoms", "program": "VASP 6.6.1 for the supercells and the alignment of the band edges, and our DFT code for the host's permittivities, gap in HSE06 and competing phases, with our own scripts for the search, the relaxations and the size correction", "known_error": "As it's run here, against 16 measured levels of s and p elements on a site (12 in Si or Ge), this method was 0.09 eV off on average, or 7% of the gap (34% at worst), where guessing mid-gap is 31% off. That passed our mark. It gave no value for 2 more. The tests of the method as it's run here weren't blind: the calculation, and our rules for which values count, were refined after results on those cases had been seen, though nothing was fitted to them. Formation energies were checked only for 8 interstitial 3d metals in Si, and were 0.43 eV (16%) from measured ones on average, and mostly too low.", "formation_energies": "They are VASP's, all lowered by 0.05 eV, which is our DFT code's difference from it on single points at a charge of +1, each with its own elements. That is because VASP's PAW files here are lighter. At a charge of +3 the shifted energy still lies about 0.38 eV above our DFT code's."}, "values": {"host_band_gap_in_HSE06_eV": 9.47, "stable_charges": [3, 1, 0, -1, -2, -3], "transition_levels": [{"charges": "+3/+1", "above_valence_band_eV": 1.7, "below_conduction_band_eV": 7.77}, {"charges": "+1/0", "above_valence_band_eV": 6.08, "below_conduction_band_eV": 3.38}, {"charges": "0/-1", "above_valence_band_eV": 7.51, "below_conduction_band_eV": 1.95}, {"charges": "-1/-2", "above_valence_band_eV": 8.14, "below_conduction_band_eV": 1.33}, {"charges": "-2/-3", "above_valence_band_eV": 8.72, "below_conduction_band_eV": 0.75}], "formation_energy_with_fermi_level_at_valence_band_top_eV": {"+3": -6.21, "+2": -4.39, "+1": -2.82, "0": 3.27, "-1": 10.78, "-2": 18.92, "-3": 27.64, "-4": 37.27, "-5": 47.16}, "formation_energy_with_fermi_level_in_mid_gap_eV": 1.92, "growth_for_these_energies": {"favours_the_defect": "most", "chemical_potentials_from_elements_at_0_K_eV": {"As": 0.0, "Mg": -5.46}, "in_equilibrium_with": ["elemental As", "solid AsF₃ from the Materials Project"]}, "unpaired_electrons": {"+3": 0, "+1": 0, "0": 1, "-1": 0, "-2": 1, "-3": 0}}, "bader_charges": {"method": "Bader's partition of r²SCAN's density in our DFT code, on VASP's structures and spins, in units of e. They are usually much smaller than formal charges.", "by_the_cell's_charge": {"+3": {"guest": 3.3, "atom_that_it_replaces": 1.8, "nearest_neighbours": [{"element": "F", "count": 6, "mean_charge": -0.71, "in_the_perfect_crystal": -0.9}]}, "+1": {"guest": 2.09, "atom_that_it_replaces": 1.8, "nearest_neighbours": [{"element": "F", "count": 6, "mean_charge": -0.8, "in_the_perfect_crystal": -0.9}]}, "0": {"guest": 1.46, "atom_that_it_replaces": 1.8, "nearest_neighbours": [{"element": "F", "count": 6, "mean_charge": -0.84, "in_the_perfect_crystal": -0.9}]}, "−1": {"guest": 0.76, "atom_that_it_replaces": 1.8, "nearest_neighbours": [{"element": "F", "count": 4, "mean_charge": -0.85, "in_the_perfect_crystal": -0.9}]}, "−2": {"guest": 0.03, "atom_that_it_replaces": 1.8, "nearest_neighbours": [{"element": "F", "count": 2, "mean_charge": -0.85, "in_the_perfect_crystal": -0.9}]}, "−3": {"guest": -0.7, "atom_that_it_replaces": 1.8, "nearest_neighbours": [{"element": "F", "count": 1, "mean_charge": -0.83, "in_the_perfect_crystal": -0.9}]}}}, "second_code": {"method": "Our DFT code repeated the stable states in r²SCAN as single points on VASP's structures and spins, with its own PAW files and its own energies of the elements. It then searched each for a lower electronic state, with the spin free and the atoms held. The structures, the band edges, any change in a larger supercell and any hydrogen-like estimate are taken from the first calculation, so those aren't checked.", "levels_above_valence_band": {"(+3/+1)": {"VASP_eV": 1.7, "dft_eV": 1.89, "difference_as_percent_of_the_gap": 2.0}, "(+1/0)": {"VASP_eV": 6.08, "dft_eV": 6.12, "difference_as_percent_of_the_gap": 0.4}, "(0/−1)": {"VASP_eV": 7.51, "dft_eV": 7.51, "difference_as_percent_of_the_gap": -0.1}, "(−1/−2)": {"VASP_eV": 8.14, "dft_eV": 8.09, "difference_as_percent_of_the_gap": -0.5}, "(−2/−3)": {"VASP_eV": 8.72, "dft_eV": 8.69, "difference_as_percent_of_the_gap": -0.3}}, "formation_energy_from_the_elements_in_mid_gap": {"VASP_eV": 7.42, "dft_eV": 7.38, "difference_as_percent": -0.7}, "search_by_charge": {"+3": "It found no state more than 0.05 eV lower.", "+1": "It found no state more than 0.05 eV lower.", "0": "It found no state more than 0.05 eV lower.", "−1": "It found no state more than 0.05 eV lower.", "−2": "It found no state more than 0.05 eV lower.", "−3": "It found no state more than 0.05 eV lower."}}, "g0w0": {"method": "Our DFT code ran G₀W₀ from r²SCAN, without spin–orbit coupling, on the host's own cell, with a k-mesh of 5×3×3, and on the defect's closed shells, with the supercell's 78 sites and one k-point. A closed shell's quasiparticle gives the level with the atoms held, and our own code corrects that for the cell's size, taking its charge as a point. VASP's energy of the relaxation that follows is added where an electron leaves, and subtracted where one arrives. A level that takes several electrons at once is the mean of its steps. These levels weren't converged in the cell's size or checked against measurements, and a d or f level can depend strongly on the functional from which G₀W₀ starts.", "host's_gap_eV": 12.54, "levels": {"(+3/+1)": {"r²SCAN's_level_as_percent_of_HSE06's_gap": 18, "G₀W₀'s_level_above_its_valence_band_eV": 3.37, "as_percent_of_its_gap": 27, "steps": [{"from_charge": 3, "to_charge": 2, "G₀W₀'s_level_with_the_atoms_held_eV": 6.8, "r²SCAN's_relaxation_energy_eV": 2.78, "change_in_a_larger_supercell_eV": -0.25}, {"from_charge": 1, "to_charge": 2, "G₀W₀'s_level_with_the_atoms_held_eV": 1.4, "r²SCAN's_relaxation_energy_eV": 1.67, "change_in_a_larger_supercell_eV": -0.1}]}, "(+1/0)": {"r²SCAN's_level_as_percent_of_HSE06's_gap": 64, "G₀W₀'s_level_above_its_valence_band_eV": 7.83, "as_percent_of_its_gap": 62, "steps": [{"from_charge": 1, "to_charge": 0, "G₀W₀'s_level_with_the_atoms_held_eV": 10.35, "r²SCAN's_relaxation_energy_eV": 2.46, "change_in_a_larger_supercell_eV": -0.07}]}, "(0/−1)": {"r²SCAN's_level_as_percent_of_HSE06's_gap": 79, "G₀W₀'s_level_above_its_valence_band_eV": 9.4, "as_percent_of_its_gap": 75, "steps": [{"from_charge": -1, "to_charge": 0, "G₀W₀'s_level_with_the_atoms_held_eV": 7.51, "r²SCAN's_relaxation_energy_eV": 1.86, "change_in_a_larger_supercell_eV": 0.04}]}, "(−1/−2)": {"r²SCAN's_level_as_percent_of_HSE06's_gap": 86, "G₀W₀'s_level_above_its_valence_band_eV": 10.28, "as_percent_of_its_gap": 82, "steps": [{"from_charge": -1, "to_charge": -2, "G₀W₀'s_level_with_the_atoms_held_eV": 13.01, "r²SCAN's_relaxation_energy_eV": 2.66, "doubt": "Relaxed from its copy nearest the initial structure, the final state lies 0.05 eV lower in this supercell, so the relaxation energy is unsure by at least that difference.", "change_in_a_larger_supercell_eV": -0.07}]}, "(−2/−3)": {"r²SCAN's_level_as_percent_of_HSE06's_gap": 92, "G₀W₀'s_level_above_its_valence_band_eV": 10.74, "as_percent_of_its_gap": 86, "steps": [{"from_charge": -3, "to_charge": -2, "G₀W₀'s_level_with_the_atoms_held_eV": 9.11, "r²SCAN's_relaxation_energy_eV": 1.62, "further_fall_to_the_orientation_as_found_eV": -0.05, "note": "That relaxation is to the final state as relaxed again from its copy nearest the initial structure. The further fall is probably an artefact of this supercell and its k-point. It enters the level as a relaxation does, since the larger supercell's change counts from the orientation as found.", "change_in_a_larger_supercell_eV": 0.07}]}}}}, "HSE06": {"method": {"name": "HSE06 supercell at one k-point, with the atoms relaxed from where r²SCAN left them after a search in PBEsol, and also from where the other hybrid did, and corrected for its size, with r²SCAN's changes of energy in a larger supercell of 192 atoms", "program": "Our DFT code, after the semilocal runs in VASP 6.6.1, with our own scripts for the search, the relaxations and the size correction", "known_error": "As it's run here, against 18 measured levels of s and p elements on a site (13 in Si or Ge), this method was 0.08 eV off on average, or 9% of the gap (36% at worst), and mostly too high, where guessing mid-gap is 32% off. That passed our mark. The tests of the method as it's run here weren't blind: the calculation, and our rules for which values count, were refined after results on those cases had been seen, though nothing was fitted to them."}, "values": {"host_band_gap_eV": 9.47, "stable_charges": [3, 1, 0, -1, -2, -3], "transition_levels": [{"charges": "+3/+1", "above_valence_band_eV": 2.01, "below_conduction_band_eV": 7.46}, {"charges": "+1/0", "above_valence_band_eV": 6.15, "below_conduction_band_eV": 3.31}, {"charges": "0/-1", "above_valence_band_eV": 7.49, "below_conduction_band_eV": 1.98}, {"charges": "-1/-2", "above_valence_band_eV": 8.2, "below_conduction_band_eV": 1.26}, {"charges": "-2/-3", "above_valence_band_eV": 8.7, "below_conduction_band_eV": 0.77}], "capture_of_a_carrier": {"charge_before": 0, "captures": "hole", "zero_phonon_line_eV": 6.15, "relaxation_energy_eV": 2.43, "mean_phonon_energy_meV": 46, "huang_rhys_factor": 53.0, "classical_barrier_to_nonradiative_capture_eV": 1.42, "emission_peak_if_radiative_eV": 3.72, "emission_width_at_300_K_eV": 0.93}}}, "DD-RSH-CAM": {"method": {"name": "DD-RSH-CAM supercell at one k-point, with the atoms relaxed from where r²SCAN left them after a search in PBEsol, and also from where the other hybrid did, and corrected for its size, with r²SCAN's changes of energy in a larger supercell of 192 atoms", "program": "Our DFT code, after the semilocal runs in VASP 6.6.1, with our own scripts for the search, the relaxations and the size correction", "known_error": "As it's run here, against 16 measured levels of s and p elements on a site (13 in Si or Ge), this method was 0.10 eV off on average, or 10% of the gap (42% at worst), and mostly too high, where guessing mid-gap is 31% off. That passed our mark. It gave no value for 2 more. The tests of the method as it's run here weren't blind: the calculation, and our rules for which values count, were refined after results on those cases had been seen, though nothing was fitted to them."}, "values": {"host_band_gap_eV": 14.21, "stable_charges": [3, 1, 0, -1, -2, -3, -4, -5], "transition_levels": [{"charges": "+3/+1", "above_valence_band_eV": 5.95, "below_conduction_band_eV": 8.26}, {"charges": "+1/0", "above_valence_band_eV": 9.05, "below_conduction_band_eV": 5.17}, {"charges": "0/-1", "above_valence_band_eV": 10.55, "below_conduction_band_eV": 3.67}, {"charges": "-1/-2", "above_valence_band_eV": 11.42, "below_conduction_band_eV": 2.8}, {"charges": "-2/-3", "above_valence_band_eV": 12.07, "below_conduction_band_eV": 2.15}, {"charges": "-3/-4", "above_valence_band_eV": 12.92, "below_conduction_band_eV": 1.3}, {"charges": "-4/-5", "above_valence_band_eV": 13.07, "below_conduction_band_eV": 1.15}], "capture_of_a_carrier": {"charge_before": 0, "captures": "hole", "zero_phonon_line_eV": 9.05, "relaxation_energy_eV": 2.76, "mean_phonon_energy_meV": 46, "huang_rhys_factor": 59.6, "classical_barrier_to_nonradiative_capture_eV": 3.58, "emission_peak_if_radiative_eV": 6.29, "emission_width_at_300_K_eV": 1.0}}}}, "formation_energy_from_the_elements_in_mid_gap": {"about": "The guest comes from its element at 0 K, and any atom that it replaces returns to its own, so no compound limits their chemical potentials. The Fermi level is in the middle of HSE06's gap, and each method has its own lowest charge there. The elements have r²SCAN's structures and magnetic orders in each method, but for weak moments and moves worth under 0.05 eV, and any change that r²SCAN found in a larger supercell is added in each. Unless it's noted otherwise, the r²SCAN and rev-vdW-DF2 values are VASP's, shifted by our DFT code's difference from it on single points in r²SCAN. The HSE06 value comes from the same code and supercells as its levels, with no dispersion forces. The rev-vdW-DF2 value comes from single points in VASP on r²SCAN's structures and spins, at each charge within 0.5 eV of the lowest in r²SCAN. HSE06's and rev-vdW-DF2's formation energies haven't been checked against measurements.", "r²SCAN": {"program": "VASP, shifted towards our DFT code", "charge": 1, "energy_eV": 7.38}, "HSE06": {"program": "our DFT code", "charge": 1, "energy_eV": 7.19, "by_charge_with_fermi_level_at_valence_band_top_eV": {"+3": -1.57, "+1": 2.46, "0": 8.61, "−1": 16.1, "−2": 24.3, "−3": 33.0}}, "rev-vdW-DF2": {"program": "VASP, shifted towards our DFT code", "charge": 1, "energy_eV": 6.61}, "agreement": {"on_the_sign": "they agree", "spread_eV": 0.77, "spread_as_percent_of_the_mean_size": 11}}, "explaining_quantities": {"about": "These are for the first supercell, and the charges that came out stable, except those whose energy is only an estimate. Each functional relaxes from the last one's structure, and stops once it's predicted to gain under 8 meV more (16 in r²SCAN, after its first step), so distances may be a few hundredths of an Å off its own minimum, or still the last one's. One k-point can split bonds that should be equal, by as much as 6% for a soft centre in a narrow gap, and so a splitting of that size doesn't show a real distortion. A guest's move off its site may be false too. Orbitals are Kohn–Sham ones at the supercell's one k-point, which misses the band edges, and count from that functional's own valence-band top with no correction for the cell's charge, so they aren't transition levels. The nearest atoms needn't all be bonded.", "host_band_edges_on_r²SCAN's_structure_with_the_mean_potentials_aligned": {"r²SCAN": {"valence_band_top_eV": 0.0, "conduction_band_bottom_eV": 8.05}, "HSE06": {"valence_band_top_eV": -1.13, "conduction_band_bottom_eV": 8.34}}, "host_static_permittivity_in_r²SCAN_principal_values": [4.6, 5.4, 5.4], "r²SCAN": {"moments_and_shares": "within VASP's atomic spheres", "nearest_atoms_of_the_replaced_atom_Å": {"F": [1.98, 1.98, 1.99, 1.99, 1.99, 1.99]}, "by_charge": {"+3": {"nearest_atoms_Å": {"F": [1.74, 1.75, 1.75, 1.75, 1.75, 1.75]}, "guest_off_its_site_Å": 0.0, "largest_move_of_a_host_atom_Å": 0.26, "the_cell's_moment_μB": 0, "highest_filled_orbital": {"eV": -0.21, "percent_on_the_guest": 0}, "lowest_empty_orbital": {"eV": 3.75, "percent_on_the_guest": 40}}, "+1": {"no_atom_moved_in_this_functional": true, "nearest_atoms_Å": {"F": [2.03, 2.03, 2.04, 2.04, 2.07, 2.07]}, "guest_off_its_site_Å": 0.03, "largest_move_of_a_host_atom_Å": 0.11, "the_cell's_moment_μB": 0, "highest_filled_orbital": {"eV": 1.04, "percent_on_the_guest": 28}, "lowest_empty_orbital": {"eV": 6.39, "percent_on_the_guest": 63}}, "0": {"no_atom_moved_in_this_functional": true, "nearest_atoms_Å": {"F": [2.06, 2.06, 2.1, 2.1, 2.46, 2.46]}, "guest_off_its_site_Å": 0.0, "largest_move_of_a_host_atom_Å": 0.49, "the_cell's_moment_μB": 1, "moment_on_the_guest_μB": 0.48, "highest_filled_orbital": {"eV": 4.81, "percent_on_the_guest": 66}, "lowest_empty_orbital": {"eV": 6.69, "percent_on_the_guest": 71}}, "-1": {"nearest_atoms_Å": {"F": [2.12, 2.14, 2.18, 2.19, 2.87, 2.88]}, "guest_off_its_site_Å": 0.02, "largest_move_of_a_host_atom_Å": 0.91, "the_cell's_moment_μB": 0, "highest_filled_orbital": {"eV": 5.69, "percent_on_the_guest": 75}, "lowest_empty_orbital": {"eV": 7.71, "percent_on_the_guest": 65}}, "-2": {"nearest_atoms_Å": {"F": [1.99, 2.32, 2.7, 2.82], "Mg": [2.57, 2.89]}, "guest_off_its_site_Å": 1.11, "largest_move_of_a_host_atom_Å": 1.49, "the_cell's_moment_μB": 1, "moment_on_the_guest_μB": 0.41, "highest_filled_orbital": {"eV": 5.43, "percent_on_the_guest": 70}, "lowest_empty_orbital": {"eV": 6.81, "percent_on_the_guest": 71}}, "-3": {"nearest_atoms_Å": {"F": [1.99, 2.92, 2.92, 2.93], "Mg": [2.56, 2.58]}, "guest_off_its_site_Å": 1.23, "largest_move_of_a_host_atom_Å": 2.06, "the_cell's_moment_μB": 0, "highest_filled_orbital": {"eV": 5.69, "percent_on_the_guest": 68}, "lowest_empty_orbital": {"eV": 8.04, "percent_on_the_guest": 61}}}}, "HSE06": {"moments_and_shares": "Hirshfeld's and Voronoi's, in our DFT code", "nearest_atoms_of_the_replaced_atom_Å": {"F": [1.98, 1.98, 1.99, 1.99, 1.99, 1.99]}, "by_charge": {"+3": {"nearest_atoms_Å": {"F": [1.73, 1.73, 1.73, 1.74, 1.73, 1.74]}, "guest_off_its_site_Å": 0.0, "largest_move_of_a_host_atom_Å": 0.27, "the_cell's_moment_μB": 0, "highest_filled_orbital": {"eV": -0.21, "percent_on_the_guest": 0}, "lowest_empty_orbital": {"eV": 6.07, "percent_on_the_guest": 33}}, "+1": {"nearest_atoms_Å": {"F": [2.01, 2.02, 2.02, 2.02, 2.06, 2.06]}, "guest_off_its_site_Å": 0.01, "largest_move_of_a_host_atom_Å": 0.1, "the_cell's_moment_μB": 0, "highest_filled_orbital": {"eV": 1.72, "percent_on_the_guest": 28}, "lowest_empty_orbital": {"eV": 8.2, "percent_on_the_guest": 50}}, "0": {"nearest_atoms_Å": {"F": [2.06, 2.06, 2.09, 2.1, 2.48, 2.48]}, "guest_off_its_site_Å": 0.0, "largest_move_of_a_host_atom_Å": 0.5, "the_cell's_moment_μB": 1, "moment_on_the_guest_μB": 0.7, "highest_filled_orbital": {"eV": 5.25, "percent_on_the_guest": 61}, "lowest_empty_orbital": {"eV": 8.08, "percent_on_the_guest": 60}}, "-1": {"nearest_atoms_Å": {"F": [2.11, 2.13, 2.16, 2.17, 2.84, 2.87]}, "guest_off_its_site_Å": 0.02, "largest_move_of_a_host_atom_Å": 0.89, "the_cell's_moment_μB": 0, "highest_filled_orbital": {"eV": 6.38, "percent_on_the_guest": 66}, "lowest_empty_orbital": {"eV": 9.45, "percent_on_the_guest": 48}}, "-2": {"nearest_atoms_Å": {"F": [1.97, 2.3, 2.67, 2.79], "Mg": [2.59, 2.92]}, "guest_off_its_site_Å": 1.08, "largest_move_of_a_host_atom_Å": 1.46, "the_cell's_moment_μB": 1, "moment_on_the_guest_μB": 0.69, "highest_filled_orbital": {"eV": 6.12, "percent_on_the_guest": 60}, "lowest_empty_orbital": {"eV": 8.37, "percent_on_the_guest": 59}}, "-3": {"nearest_atoms_Å": {"F": [1.97, 2.9, 2.9, 2.91], "Mg": [2.55, 2.56]}, "guest_off_its_site_Å": 1.23, "largest_move_of_a_host_atom_Å": 2.04, "the_cell's_moment_μB": 0, "highest_filled_orbital": {"eV": 6.32, "percent_on_the_guest": 59}, "lowest_empty_orbital": {"eV": 9.68, "percent_on_the_guest": 48}}}}, "DD-RSH-CAM": {"moments_and_shares": "Hirshfeld's and Voronoi's, in our DFT code", "nearest_atoms_of_the_replaced_atom_Å": {"F": [1.99, 1.99, 1.99, 1.99, 1.99, 1.99]}, "by_charge": {"+3": {"nearest_atoms_Å": {"F": [1.69, 1.69, 1.7, 1.7, 1.7, 1.7]}, "guest_off_its_site_Å": 0.01, "largest_move_of_a_host_atom_Å": 0.31, "the_cell's_moment_μB": 0, "highest_filled_orbital": {"eV": -0.21, "percent_on_the_guest": 0}, "lowest_empty_orbital": {"eV": 12.39, "percent_on_the_guest": 30}}, "+1": {"nearest_atoms_Å": {"F": [2.0, 2.0, 2.02, 2.02, 2.06, 2.06]}, "guest_off_its_site_Å": 0.02, "largest_move_of_a_host_atom_Å": 0.11, "the_cell's_moment_μB": 0, "highest_filled_orbital": {"eV": 3.03, "percent_on_the_guest": 33}, "lowest_empty_orbital": {"eV": 12.95, "percent_on_the_guest": 51}}, "0": {"nearest_atoms_Å": {"F": [2.06, 2.06, 2.07, 2.07, 2.51, 2.52]}, "guest_off_its_site_Å": 0.0, "largest_move_of_a_host_atom_Å": 0.54, "the_cell's_moment_μB": 1, "moment_on_the_guest_μB": 0.73, "highest_filled_orbital": {"eV": 6.29, "percent_on_the_guest": 65}, "lowest_empty_orbital": {"eV": 12.65, "percent_on_the_guest": 61}}, "-1": {"nearest_atoms_Å": {"F": [2.13, 2.15, 2.17, 2.17, 2.86, 2.86]}, "guest_off_its_site_Å": 0.01, "largest_move_of_a_host_atom_Å": 0.9, "the_cell's_moment_μB": 0, "highest_filled_orbital": {"eV": 7.88, "percent_on_the_guest": 69}, "lowest_empty_orbital": {"eV": 14.17, "percent_on_the_guest": 48}}, "-2": {"nearest_atoms_Å": {"F": [1.91, 2.34, 2.71, 2.88], "Mg": [2.59, 2.97]}, "guest_off_its_site_Å": 1.11, "largest_move_of_a_host_atom_Å": 1.36, "the_cell's_moment_μB": 1, "moment_on_the_guest_μB": 0.71, "highest_filled_orbital": {"eV": 7.86, "percent_on_the_guest": 63}, "lowest_empty_orbital": {"eV": 13.2, "percent_on_the_guest": 59}}, "-3": {"nearest_atoms_Å": {"F": [1.93, 2.93, 2.96, 2.98], "Mg": [2.54, 2.54]}, "guest_off_its_site_Å": 1.3, "largest_move_of_a_host_atom_Å": 2.05, "the_cell's_moment_μB": 0, "highest_filled_orbital": {"eV": 8.08, "percent_on_the_guest": 61}, "lowest_empty_orbital": {"eV": 14.58, "percent_on_the_guest": 45}}, "-4": {"nearest_atoms_Å": {"Mg": [2.61, 2.62, 2.74, 2.82, 2.86], "F": [2.76, 2.79, 2.83, 2.9, 2.95, 3.04]}, "guest_off_its_site_Å": 2.01, "largest_move_of_a_host_atom_Å": 1.3, "the_cell's_moment_μB": 1, "moment_on_the_guest_μB": 0.69, "highest_filled_orbital": {"eV": 7.99, "percent_on_the_guest": 62}, "lowest_empty_orbital": {"eV": 12.9, "percent_on_the_guest": 56}}, "-5": {"nearest_atoms_Å": {"Mg": [2.54, 2.64, 2.66, 2.72, 2.78, 2.92], "F": [2.86, 2.98, 2.98, 2.99, 3.0, 3.03]}, "guest_off_its_site_Å": 1.99, "largest_move_of_a_host_atom_Å": 1.3, "the_cell's_moment_μB": 0, "highest_filled_orbital": {"eV": 8.25, "percent_on_the_guest": 61}, "lowest_empty_orbital": {"eV": 15.16, "percent_on_the_guest": 2}}}}}, "structure": {"host": {"relaxed_in": "r²SCAN", "relaxed_by": "our DFT code", "cell": {"a": 4.619, "c": 3.045}, "sites": [["Mg", "2a", 0, 0, 0], ["F", "4f", 0.303, 0.303, 0]], "starting_structure": "a measured one from the Crystallography Open Database"}, "defect_in_r²SCAN": {"supercell_vectors_Å": [[9.239, 0.0, -3.045], [0.0, 4.619, -9.134], [4.619, 9.239, 0.0]], "the_16_nearest_atoms_from_the_guest_by_charge_Å": {"+3": [["F", 1.23, 1.23, 0.0], ["F", -1.24, -1.23, 0.01], ["F", 0.84, -0.84, -1.29], ["F", -0.85, 0.84, -1.28], ["F", 0.84, -0.84, 1.29], ["F", -0.84, 0.84, 1.29], ["Mg", 0.0, 0.0, -3.24], ["Mg", 0.0, 0.0, 3.24], ["F", -1.4, 3.18, 0.02], ["F", 1.4, -3.18, -0.01], ["F", 3.22, -1.41, -0.02], ["F", -3.22, 1.41, 0.02], ["F", -1.38, -1.36, -2.97], ["F", 1.37, 1.36, 2.98], ["F", 1.38, 1.36, -2.99], ["F", -1.39, -1.36, 2.99]], "+1": [["F", 1.41, 1.46, 0.0], ["F", -1.47, -1.4, 0.01], ["F", -0.93, 0.93, 1.56], ["F", -0.93, 0.94, -1.56], ["F", 0.9, -0.91, 1.62], ["F", 0.91, -0.91, -1.62], ["Mg", -0.02, 0.02, -3.15], ["Mg", -0.03, 0.02, 3.15], ["F", 1.36, -3.15, 0.0], ["F", 3.16, -1.35, -0.01], ["F", -1.41, 3.2, 0.0], ["F", -3.22, 1.4, 0.01], ["F", 1.37, 1.42, 3.03], ["F", -1.43, -1.37, -3.03], ["F", 1.38, 1.42, -3.03], ["F", -1.44, -1.36, 3.03]], "0": [["F", 1.47, 1.44, 0.0], ["F", -1.46, -1.45, 0.0], ["F", -0.9, 0.9, 1.68], ["F", 0.9, -0.9, -1.67], ["F", -1.06, 1.02, -1.97], ["F", 1.07, -1.02, 1.97], ["Mg", 0.02, -0.02, 3.17], ["Mg", -0.01, 0.02, -3.18], ["F", -1.38, 3.18, 0.0], ["F", 1.38, -3.18, 0.0], ["F", -3.19, 1.38, 0.0], ["F", 3.2, -1.38, 0.0], ["Mg", -2.32, 2.32, 1.52], ["Mg", 2.33, -2.32, -1.52], ["F", -1.43, -1.39, 3.05], ["F", 1.44, 1.39, -3.05]], "-1": [["F", -1.49, -1.51, 0.01], ["F", 1.51, 1.51, -0.03], ["F", -0.93, 0.95, 1.73], ["F", 0.96, -0.94, -1.73], ["F", -1.06, 1.28, -2.34], ["F", 1.19, -1.21, 2.33], ["Mg", 0.03, -0.02, 3.14], ["Mg", 0.02, 0.03, -3.16], ["F", -3.2, 1.41, -0.01], ["F", -1.39, 3.22, 0.0], ["F", 1.43, -3.22, -0.01], ["F", 3.24, -1.41, 0.0], ["Mg", -2.31, 2.32, 1.51], ["Mg", 2.34, -2.31, -1.53], ["Mg", -2.33, -2.32, -1.54], ["Mg", 2.37, 2.31, 1.52]], "-2": [["F", -0.37, 1.76, -0.86], ["F", 0.1, -1.68, 1.6], ["Mg", 1.41, 1.6, 1.43], ["F", -2.08, 0.32, 1.7], ["F", 0.15, -1.84, -2.13], ["Mg", 1.41, 1.8, -1.77], ["F", -2.12, 0.23, -2.05], ["Mg", -0.93, -0.63, 2.85], ["F", 2.35, -2.09, -0.17], ["F", 0.48, 0.78, 3.03], ["F", -2.37, -2.17, -0.15], ["F", 2.89, 0.28, 1.45], ["F", 2.78, 0.3, -1.73], ["Mg", -0.89, -0.67, -3.15], ["F", 0.06, 3.06, 1.41], ["F", 0.49, 0.81, -3.26]], "-3": [["F", -1.51, 1.28, 0.17], ["Mg", -1.46, -1.47, 1.51], ["Mg", -1.41, -1.43, -1.62], ["F", 2.24, 0.03, 1.87], ["F", -0.12, 2.14, -1.98], ["F", 2.18, 0.01, -1.96], ["F", 0.06, 2.28, 1.87], ["Mg", 0.85, 0.87, 2.81], ["F", 2.23, -2.27, -0.06], ["Mg", 0.86, 0.88, -2.96], ["F", -0.57, -0.52, 3.12], ["F", -0.08, -2.91, 1.52], ["F", -2.85, -0.03, -1.7], ["F", -0.04, -2.88, -1.64], ["F", -0.52, -0.54, -3.24], ["F", 2.35, 2.37, -0.1]]}}}, "notes": {"on all the methods": ["Charges from +3 to −5 were calculated, in a supercell of 78 atoms whose images lie 9.7 Å apart. There, at one mean-value k-point, away from Γ, VASP relaxed 137 defect structures with PBEsol, and then, with r²SCAN, the best at each charge that the defect held. A relaxation stops, often at its first step in the second functional, once it is predicted to gain under 4 meV more in the first or 8 meV in the second (16 after its first step), and that gain is counted. One that runs out of steps may have up to 50 meV left. The size correction (after Kumagai and Oba) uses a static permittivity of 4.6 to 5.4 by axis. Of the structures in PBEsol, 76 began from random distortions, at charges of +3, +2, +1, 0, −1, −2, −3, −4 and −5, and one of these came to no usable end. Where PBEsol left other forms near the best there, the lowest few were relaxed in r²SCAN too. Last, 15 in PBEsol began from the best structure of a nearby charge. That stage, with its finds carried to nearby charges, lowered the first supercell's own state by 0.14 eV at −2 and 0.17 eV at −3. Since the first supercell's size can decide between close structures, three more of them, at charges of −2 and −4, were relaxed in r²SCAN in a larger one too. No clearly lower state came of that.", "Only the nearest neighbours are listed, so longer bonds may be left out.", "Every value leaves out spin–orbit coupling, which in r²SCAN hardly changes the host's gap.", "The host was relaxed with its symmetry kept. On a coarser k-mesh that both codes took, VASP's gap with the supercell's PAW files differs from our DFT code's in HSE06 by −0.035 eV (−0.4%), and in DD-RSH-CAM by −0.087 eV (−0.6%). The conduction-band bottom is set by our DFT code's gap, so depths below it from VASP's cells would change by as much against VASP's own.", "DD-RSH-CAM's share of exact exchange comes from the electronic permittivity in r²SCAN, and wasn't made self-consistent. Fitted to the screening in the random-phase approximation on r²SCAN's bands, its inverse range is 1.53 Å⁻¹.", "The search can still miss a lower structure. In 91 settled defects of a random sample, twelve further random starting structures at each charge that they held lowered the least energy at some Fermi level by over 0.1 eV in 11, in r²SCAN's first supercell. The median of those falls was 0.4 eV (17% of the gap), and the largest 1.9 eV. Counting unstable charges too, 27 of 424 states fell by over 0.1 eV. This record's values include no such further random structures.", "At a charge of −2 and −3, the stage with random starts replaced the search's earlier state, for a gain of under 0.5 eV. That earlier state may not have gone on to any larger supercell or hybrid, where it could be the lower. ", "To scale any error here, 0.1 eV is 1.1% of this crystal's gap in HSE06. The tests and other runs of ours that the methods' notes cite mostly used earlier builds of the programs."], "on r²SCAN": ["Aligned by the mean electrostatic potential, HSE06's valence-band top lies 1.13 eV below r²SCAN's, and its conduction-band bottom 0.29 eV above r²SCAN's, whose gap is 8.05 eV with the supercell's settings. Unless it is said below, a deep level stays put while those edges move, so its depth changes by that edge's shift.", "With r²SCAN, VASP also relaxed the states that are stable or nearly so in a larger supercell, of 192 atoms whose images lie 13.1 Å apart, and corrected them likewise. That changed their energies by +0.38 eV at +3, +0.14 eV at +2, +0.03 eV at +1, −0.03 eV at 0, 0.00 eV at −1, −0.07 eV at −2, 0.00 eV at −3, +0.16 eV at −4 and +0.31 eV at −5. The results include those changes, while the structures and the relaxation that follows a capture are the first cell's. Any other charge takes the change of the nearest one that was repeated. Counting from the valence-band top, the first cell alone gave (+3/+1) at 1.87 eV; (+1/0) at 6.15 eV; (0/−1) at 7.48 eV; (−1/−2) at 8.21 eV; (−2/−3) at 8.65 eV. A still larger cell might move (+3/+1) by up to as much again, either way.", "The level (+3/+1) takes more than one electron at once (negative U), and there the charge +2 lies 0.12 eV higher.", "At a charge of +3, it has 6 F at 1.75 Å, where Mg had 6 F at 1.99 Å. At a charge of +1, it has 6 F at 2.03 to 2.07 Å, where Mg had 6 F at 1.99 Å. At a charge of 0, with one unpaired electron and 73% of the atoms' spin on one As, it has 6 F at 2.06 to 2.46 Å, where Mg had 6 F at 1.99 Å. At a charge of −1, it has 4 F at 2.12 to 2.19 Å, where Mg had 6 F at 1.99 Å (of which 2 F are now 2.88 Å away), and 2 F atoms have moved 0.9 Å away from the defect's site. At a charge of −2, with one unpaired electron and 75% of the atoms' spin on one As, it has 2 F at 1.99 to 2.32 Å, where Mg had 6 F at 1.99 Å (of which 4 F are now 2.70 to 3.22 Å away), and lies 1.1 Å off the site, and one F atom has moved 1.5 Å off its site.", "At a charge of −5 it or the atoms near it can rearrange, but the best such structure that was found misses being stable by 0.59 eV where it comes nearest: it has 6 Mg at 2.53 to 2.92 Å and 6 F at 2.85 to 3.04 Å, where Mg had 6 F at 1.99 Å and 1 Mg at 3.04 Å (of which 3 F are now 3.52 to 3.74 Å away), and lies 2.0 Å off the site, and 3 F atoms have moved 1.1 to 1.3 Å off their sites.", "Of that relaxation, 0.67 eV is the correction for the cell's size, mostly for the ions' polarisation beyond it. The motion and its forces are only those within the cell. By the forces that set off that motion, the phonons' mean energy is 46 meV, and so the Huang–Rhys factor is 48. That makes the band 0.75 eV wide at half its height in the cold, and 0.89 eV at 300 K. The two states' parabolas cross 1.7 eV up, which is the classical barrier to capture without light. Any error in HSE06's gap passes into these energies. Stiff modes rule the phonons' mean energy, so the Huang–Rhys factor is a lower bound. The hole is taken from its band's edge, though by this method it first traps itself in this crystal, by 1.42 eV, which would lower the zero-phonon line by as much. In our tests of an earlier version of this method in GaN, emission peaks were 0.15 to 0.9 eV too low, or 4 to 26% of its gap.", "F₂ is taken as no richer than at 1000 K and 1 bar, and all else is at 0 K. With the Fermi level less than 2.82 eV above the valence-band top, or less than 0.25 eV below the conduction-band bottom, its energy is below zero, so it would form until it had pushed the Fermi level back.", "The size correction reaches 7.4 eV in the first supercell, so the energy at a charge of +3, +2, −3, −4 and −5 is less sure. Its structure at a charge of −3 isn't described here, and may differ by bonds that are broken or made. HSE06 often makes so wide a gap too narrow, by a few tenths of an eV or, in the widest, by over 2 eV, so levels may lie further from one edge or both than is given, and one just inside the true gap may be missed. The edges' error also passes into the formation energies of charged states, and of those with a shallow or localised carrier.", "The chemical potentials rest on energies at 0 K in r²SCAN, by our DFT code, of the elements, the host and any competing phases, each relaxed within its symmetry and searched for lower magnetic states in small cells. Those phases were picked from lists of known and predicted crystals by earlier calculations and learned potentials' estimates, so one may have been missed. Unmeasured cells that seem to be only the host with a little of the guest weren't counted.", "The potentials depend on a compound that is made of molecules, and is counted as a solid at 0 K. If it's a gas in a real growth, the defect's cost could differ by an eV or more."], "on HSE06": ["Our DFT code then relaxed the perfect cell and eleven of the defect's structures in HSE06, on the same lattice. The perfect cell's atoms hardly moved. The valence-band top and the gap of 9.47 eV are HSE06's by our DFT code for the crystal's own cell, whose atoms were relaxed likewise, but on a k-mesh and with its symmetry kept. That hardly changed the gap.", "At each structure's end our DFT code searched for a lower electronic state, with the net spin free. The atoms were held in that search, so it can miss a state that is lower only once they have moved. For the states that count it found none more than 0.03 eV lower.", "At a charge of −5 the defect was also relaxed from the structure and spin that it has in DD-RSH-CAM, which gave no clearly lower state that it holds tightly. At a charge of −4 the defect was also relaxed from the structure and spin that it has in DD-RSH-CAM, which gave the state that counts, whose gain on relaxing is from there.", "With r²SCAN, VASP also relaxed the states that are stable or nearly so in a larger supercell, of 192 atoms whose images lie 13.1 Å apart, and corrected them likewise. That changed their energies by +0.38 eV at +3, +0.14 eV at +2, +0.03 eV at +1, −0.03 eV at 0, 0.00 eV at −1, −0.07 eV at −2, 0.00 eV at −3, +0.16 eV at −4 and +0.31 eV at −5. HSE06 wasn't run in that cell, and its energies at those charges are given the same changes. A still larger cell might move a level by up to as much again, either way. Any other charge takes the change of the nearest one that was repeated.", "As the Fermi level rises through the gap, the defect's charge goes from +3 to +1, then 0, then −1, then −2, then −3. (+3/+1) lies 2.01 eV above the valence-band top and 7.46 eV below the conduction-band bottom. It takes more than one electron at once (negative U), and there the charge +2 lies 0.23 eV higher. (+1/0) lies 6.15 eV above the valence-band top and 3.31 eV below the conduction-band bottom. (0/−1) lies 7.49 eV above the valence-band top and 1.98 eV below the conduction-band bottom. (−1/−2) lies 8.20 eV above the valence-band top and 1.26 eV below the conduction-band bottom. (−2/−3) lies 8.70 eV above the valence-band top and 0.77 eV below the conduction-band bottom.", "At a charge of +3, it has 6 F at 1.73 Å, where Mg had 6 F at 1.99 Å. At a charge of +1, it has 6 F at 2.01 to 2.06 Å, where Mg had 6 F at 1.99 Å. At a charge of 0, with one unpaired electron and 70% of the atoms' spin on one As, it has 6 F at 2.06 to 2.48 Å, where Mg had 6 F at 1.99 Å. At a charge of −1, it has 4 F at 2.11 to 2.17 Å, where Mg had 6 F at 1.99 Å (of which 2 F are now 2.85 Å away), and 2 F atoms have moved 0.9 Å away from the defect's site. At a charge of −2, with one unpaired electron and 69% of the atoms' spin on one As, it has 2 F at 1.97 to 2.30 Å, where Mg had 6 F at 1.99 Å (of which 4 F are now 2.67 to 3.18 Å away), and lies 1.1 Å off the site, and one F atom has moved 1.5 Å off its site.", "At a charge of −5 it can rearrange, but the best such structure that was found misses being stable by 0.54 eV where it comes nearest: it has 6 Mg at 2.54 to 2.90 Å and 6 F at 2.82 to 3.05 Å, where Mg had 6 F at 1.99 Å and 1 Mg at 3.04 Å (of which 3 F are now 3.48 to 3.71 Å away), and lies 1.9 Å off the site, and 3 F atoms have moved 1.1 to 1.3 Å off their sites.", "The defect's own relaxation in HSE06 gained 0.03 eV at +3, 0.01 eV at +2, 0.01 eV at +1, 0.00 eV at 0, 0.02 eV at −1, 0.02 eV at −2, 0.01 eV at −3, 0.19 eV at −4 and 0.02 eV at −5.", "At a charge of 0 the defect can capture a hole from the valence-band top, which frees 6.15 eV. The atoms then move, by 3.4 amu^½ Å in mass-weighted distance, and give 2.43 eV to phonons, so the emission peaks at 3.72 eV. Of that relaxation, 0.67 eV is the correction for the cell's size, mostly for the ions' polarisation beyond it. The motion and its forces are only those within the cell. By the forces that set off that motion, the phonons' mean energy is 46 meV, and so the Huang–Rhys factor is 53. That makes the band 0.79 eV wide at half its height in the cold, and 0.93 eV at 300 K. The two states' parabolas cross 1.4 eV up, which is the classical barrier to capture without light. Any error in HSE06's gap passes into these energies. Stiff modes rule the phonons' mean energy, so the Huang–Rhys factor is a lower bound. This hybrid's light, as it's calculated here, wasn't checked against measurement.", "HSE06 often makes so wide a gap too narrow, by a few tenths of an eV or, in the widest, by over 2 eV, so levels may lie further from one edge or both than is given, and one just inside the true gap may be missed."], "on DD-RSH-CAM": ["Our DFT code then relaxed the perfect cell and ten of the defect's structures in DD-RSH-CAM, on the same lattice. The perfect cell's atoms moved by up to 0.01 Å, which gained 0.03 eV, and the defect's structures were given the same moves beforehand. The valence-band top and the gap of 14.21 eV are DD-RSH-CAM's by our DFT code for the crystal's own cell, whose atoms were relaxed likewise, but on a k-mesh and with its symmetry kept. That widened the gap by 0.01 eV. DD-RSH-CAM's share of exact exchange falls from 100% at short range to 51% at long range, which is the inverse of the crystal's electronic permittivity, and is half way between at 0.3 Å.", "At each structure's end our DFT code searched for a lower electronic state, with the net spin free. The atoms were held in that search, so it can miss a state that is lower only once they have moved. For the states that count it found none more than 0.03 eV lower.", "At a charge of −4 the defect was also relaxed from the structure and spin that it has in HSE06, which gave no clearly lower state that it holds tightly.", "With r²SCAN, VASP also relaxed the states that are stable or nearly so in a larger supercell, of 192 atoms whose images lie 13.1 Å apart, and corrected them likewise. That changed their energies by +0.38 eV at +3, +0.14 eV at +2, +0.03 eV at +1, −0.03 eV at 0, 0.00 eV at −1, −0.07 eV at −2, 0.00 eV at −3, +0.16 eV at −4 and +0.31 eV at −5. DD-RSH-CAM wasn't run in that cell, and its energies at those charges are given the same changes. A still larger cell might move a level by up to as much again, either way. Any other charge takes the change of the nearest one that was repeated.", "As the Fermi level rises through the gap, the defect's charge goes from +3 to +1, then 0, then −1, then −2, then −3, then −4, then −5. (+3/+1) lies 5.95 eV above the valence-band top and 8.26 eV below the conduction-band bottom. It takes more than one electron at once (negative U), and there the charge +2 lies 0.65 eV higher. (+1/0) lies 9.05 eV above the valence-band top and 5.17 eV below the conduction-band bottom. (0/−1) lies 10.55 eV above the valence-band top and 3.67 eV below the conduction-band bottom. (−1/−2) lies 11.42 eV above the valence-band top and 2.80 eV below the conduction-band bottom. (−2/−3) lies 12.07 eV above the valence-band top and 2.15 eV below the conduction-band bottom. (−3/−4) lies 12.92 eV above the valence-band top and 1.30 eV below the conduction-band bottom. (−4/−5) lies 13.07 eV above the valence-band top and 1.15 eV below the conduction-band bottom.", "That puts (+3/+1) 7.77 eV, (+1/0) 3.38 eV, (0/−1) 1.95 eV, (−1/−2) 1.33 eV and (−2/−3) 0.75 eV below HSE06's conduction-band bottom.", "At a charge of +3, it has 6 F at 1.70 Å, where Mg had 6 F at 1.99 Å. At a charge of +1, it has 6 F at 2.00 to 2.06 Å, where Mg had 6 F at 1.99 Å. At a charge of 0, with one unpaired electron and 73% of the atoms' spin on one As, it has 5 F at 2.06 to 2.51 Å, where Mg had 6 F at 1.99 Å (of which 1 F is now 2.52 Å away). At a charge of −1, it has 4 F at 2.13 to 2.17 Å, where Mg had 6 F at 1.99 Å (of which 2 F are now 2.86 Å away), and 2 F atoms have moved 0.9 Å away from the defect's site. At a charge of −2, with one unpaired electron and 72% of the atoms' spin on one As, it has 1 F at 1.91 Å, where Mg had 6 F at 1.99 Å (of which 5 F are now 2.34 to 3.29 Å away), and lies 1.1 Å off the site, and one F atom has moved 1.4 Å off its site.", "The defect's own relaxation in DD-RSH-CAM gained 0.35 eV at +3, 0.13 eV at +2, 0.03 eV at +1, 0.03 eV at 0, 0.02 eV at −1, 0.13 eV at −2, 0.11 eV at −3, 0.24 eV at −4 and 0.22 eV at −5.", "At a charge of 0 the defect can capture a hole from the valence-band top, which frees 9.05 eV. The atoms then move, by 3.6 amu^½ Å in mass-weighted distance, and give 2.76 eV to phonons, so the emission peaks at 6.29 eV. Of that relaxation, 0.71 eV is the correction for the cell's size, mostly for the ions' polarisation beyond it. The motion and its forces are only those within the cell. By the forces that set off that motion, the phonons' mean energy is 46 meV, and so the Huang–Rhys factor is 60. That makes the band 0.84 eV wide at half its height in the cold, and 1.00 eV at 300 K. The two states' parabolas cross 3.6 eV up, which is the classical barrier to capture without light. Any error in DD-RSH-CAM's gap passes into these energies. Stiff modes rule the phonons' mean energy, so the Huang–Rhys factor is a lower bound. This hybrid's light, as it's calculated here, wasn't checked against measurement.", "At a charge of −5 the correction for the cell's size is 7.9 eV. It takes the charge as a point, and hasn't been tested here at so high a charge, so what rests on that state is less sure than usual.", "The charge −4 is stable by only 0.08 eV, which is within this method's error, so it may not be stable at all. In our tests on seven alkali halides, DD-RSH-CAM's gap was within 0.45 eV of the measured one in five, and 0.8 and 1.3 eV too wide in the two fluorides. So this gap may be too wide, and levels may lie nearer one edge or both than is given."]}, "run_times": ["HSE06 single point, with a search for lower states, in our DFT code, 2 runs (78 atoms): 96 to 225 s each on 8 vCPUs (AMD EPYC).", "HSE06 relaxation, with a search for lower states, in our DFT code, 12 runs (78 atoms): 119 to 1,772 s each on 8 vCPUs (AMD EPYC, Intel Xeon).", "HSE06 band edges of the host in our DFT code (6 atoms): 5 s on 16 vCPUs (AMD EPYC).", "HSE06 relaxation of the host's own cell in our DFT code (6 atoms): 10 s on 8 vCPUs (AMD EPYC).", "HSE06 band edges of the host in our DFT code (6 atoms): 11 s on 8 vCPUs (AMD EPYC).", "DD-RSH-CAM single point, with a search for lower states, in our DFT code, 2 runs (78 atoms): 350 to 546 s each on 8 vCPUs (AMD EPYC).", "DD-RSH-CAM relaxation, with a search for lower states, in our DFT code, 11 runs (78 atoms): 270 to 6,439 s each on 8 vCPUs (AMD EPYC, Intel Xeon).", "DD-RSH-CAM band edges of the host in our DFT code (6 atoms): 10 s on 16 vCPUs (AMD EPYC).", "DD-RSH-CAM relaxation of the host's own cell in our DFT code (6 atoms): 80 s on 8 vCPUs (Intel Xeon).", "DD-RSH-CAM band edges of the host in our DFT code (6 atoms): 14 s on 8 vCPUs (AMD EPYC).", "HSE06 single point of a reference in our DFT code, 2 runs (2 atoms): 24 to 57 s each on 8 vCPUs (AMD EPYC).", "r²SCAN single point, with a search for lower states, in our DFT code, 7 runs (78 atoms): 30 to 71 s each on 8 vCPUs (AMD EPYC).", "r²SCAN single point of a reference in our DFT code, 2 runs (2 atoms): 4 to 6 s each on 8 vCPUs (AMD EPYC).", "G₀W₀ of the host in our DFT code (6 atoms): 6 s on 16 vCPUs (AMD EPYC).", "G₀W₀ of a doped supercell in our DFT code, 4 runs (78 atoms): 51 to 186 s each on 16 vCPUs (Intel Xeon)."]}